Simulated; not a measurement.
{"formula": "Sc8Ga2Al", "space_group": "Immm", "property": "magnetic ground state among collinear orders", "method": {"name": "r²SCAN", "program": "dft", "known_error": "On metals with no moment on V to Ni or in an f shell in our tests, it told rightly whether a magnet has a net moment or is an antiferromagnet in 4 of 7, gave moments to 7 of 18 that have no magnetic order, and made weak magnets' moments several times too large. Its competing phases and elements may have used any of our builds. Put on one zero, their energies agreed within 0.13 meV per atom in nine of ten, but about one magnetic run in fifty ended in another state."}, "notes": ["The moments are spins alone, and a site's is that within a sphere whose radius is about 0.4 of its atom's shortest bond.", "A label such as Sc1 counts that element's sites, in the structure's order.", "r²SCAN can give a metal moments that are too large, or that the real one lacks, and can choose the wrong order."], "caution": "Some of these results are doubtful; see the notes after them.", "structure": {"cell": {"a": 4.589, "b": 7.482, "c": 13.867}, "sites": [["Sc", "4g", 0, 0.2987, 0], ["Sc", "4i", 0, 0, 0.1488], ["Sc", "8l", 0, 0.2166, 0.3444], ["Ga", "4j", 0.5, 0, 0.3063], ["Al", "2b", 0, 0.5, 0.5]], "relaxed_in": "r²SCAN", "starting_structure": "a calculated one from the Alexandria database"}, "values": {"magnetic_order": "antiferromagnetic", "kind_of_order_is_decided_in_this_method": true, "net_moment_μB_per_formula_unit": 0.0, "site_moments_μB": {"Sc1": [0.57, -0.57], "Sc2": [0.53, -0.53], "Sc3": [0.28, -0.28], "Al": [0.08, -0.08]}, "list_of_orders": [{"order": "the ground state's order (spins opposed in none of the Sc1–Sc1 pairs at 3.01 Å, none of the Sc2–Sc3 pairs at 3.12 Å, none of the Sc1–Sc3 pairs at 3.15 Å, all of the Sc2–Sc3 pairs at 3.17 Å, all of the Sc3–Sc3 pairs at 3.55 Å, none of the Sc2–Sc2 pairs at 4.17 Å and none of the Sc1–Sc1 pairs at 4.59 Å)", "energy_meV_per_magnetic_atom": -10.0}, {"order": "spins opposed in all of the Sc1–Sc1 pairs at 3.01 Å, none of the Sc2–Sc3 pairs at 3.12 Å, none of the Sc1–Sc3 pairs at 3.15 Å, half of the Sc2–Sc3 pairs at 3.17 Å, half of the Sc3–Sc3 pairs at 3.55 Å, none of the Sc2–Sc2 pairs at 4.17 Å and none of the Sc1–Sc1 pairs at 4.59 Å", "energy_meV_per_magnetic_atom": -1.9}, {"order": "parallel spins", "energy_meV_per_magnetic_atom": 0}]}, "ground_state": {"method": "r²SCAN", "program": "dft", "energy_above_hull_meV_per_atom": 75}, "notes_on_the_results": {"notes": ["By their coarse meshes of k-points, the list's energies can be several meV off.", "Spins are parallel out to 4.59 Å, and opposed in all of the Sc2–Sc2 pairs at 5.21 Å and in none of the Sc1–Sc1 pairs at 5.49 Å. That leaves out the Sc atoms with smaller moments. The spins form alternating (100) layers, 2.3 Å apart.", "This is the lowest state found from 58 collinear starts. The list's distances and energies, per magnetic atom, are from rougher runs with fewer k-points, on the structure relaxed from parallel spins. With the two compared states relaxed and with the full k-points, this state lies 10.9 meV per magnetic atom below parallel spins. The list leaves out further states, from +49 up. The atoms that count as magnetic here are half of the Sc."]}}